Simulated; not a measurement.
{"formula": "Zr2Ni7", "space_group": "C2/m", "property": "surface energy and work function", "of": {"face": "(1 1 0)", "terminations": ["Ni, with 2 Ni at 0.15 Å beneath it as cut", "Ni, with Zr at 0.39 Å, Ni at 0.81 Å and Zr at 1.24 Å beneath it as cut"]}, "method": {"name": "r²SCAN on a slab", "program": "dft", "known_error": "In our r²SCAN tests, work functions were 0.2 eV too low on average and up to 0.7 (37 faces of 16 crystals), and five elements' mean surface energies within 21% of measurement; compounds' are untested."}, "notes": ["The slab has no spin, so any moment that Ni would take up at the face is left out.", "The surface stress is rough: in our test on one face of a metal, it went from 0.8 to 1.9 N/m with the mesh and the thickness.", "The cut breaks 34.5 Zr–Ni (2.69 to 2.87 Å) and 31.0 Ni–Ni (2.32 to 2.71 Å) bonds per nm², for the two new faces together.", "The slab's two sides differ, so its energy and stress are their means, and any pair of numbers is in the order of the terminations.", "The slab is bare and stoichiometric. A learned potential (PET-OMat) chose its cut and starting positions, from which r²SCAN relaxed it, with its middle held. A reconstruction may have been missed, and no other thickness was tried."], "values": {"mean_surface_energy_J_per_m2": 2.45, "work_function_eV": [4.82, 4.28], "mean_tensile_surface_stress_averaged_over_directions_N_per_m": 1.5, "outer_atoms_move_out_from_slab_middle_A": [{"Ni": -0.29}, {"Ni": -0.25}]}, "structure": {"cell": {"a": 4.648, "b": 8.157, "c": 6.241, "beta": 106.03}, "sites": [["Zr", "4i", 0.3917, 0, 0.7277], ["Ni", "2a", 0, 0, 0], ["Ni", "4e", 0.25, 0.25, 0], ["Ni", "8j", 0.1269, 0.1663, 0.3434]], "relaxed_in": "r²SCAN", "starting_structure": "a calculated one from the Materials Project", "slab": {"atoms": 27, "thickness_A": 11.8, "surface_cell": {"a": 4.69, "b": 6.24, "gamma": 82.1}}}, "ground_state": {"method": "r²SCAN", "program": "dft", "energy_above_hull_meV_per_atom": 0, "magnetic_order": "none"}, "notes_on_the_results": {"notes": ["Another cut of this face gives 2.48 J/m².", "Another cut of this face gives 2.49 J/m², as the mean of its two sides."]}, "run_times": {"this_property": ["The learned potential PET-OMat, first guess at the structure, which DFT may not use (9 atoms): 8 s on 4 vCPUs (Intel Xeon).", "The learned potential PET-OMat, screening and relaxations of candidate slabs, 4 runs (at most 112 atoms): from 53 s (1 face) to 4.1 min (13 faces) on 16 vCPUs (AMD EPYC), summing to 8.1 min.", "r²SCAN relaxation in a fixed cell, 5 runs (cell with vacuum): from 28 s (27 atoms, 64 k-points, 5 steps) to 79 s (54 atoms, 24 k-points, 4 steps) on 16 vCPUs (AMD EPYC), summing to 4.6 min.", "r²SCAN single point, 9 runs: from 21 s (9 atoms, 1,584 k-points) to 1.9 min (54 atoms, 60 k-points, cell with vacuum) on 16 vCPUs (AMD EPYC), summing to 9.2 min.", "Together these used 5.8 vCPU-hours.", "These runs were for 5 cuts of its faces together."]}}